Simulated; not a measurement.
{"formula": "Fr2TlCuF6", "space_group": "Fm-3m", "property": "refractive index and optical absorption", "method": {"name": "r²SCAN by independent particles, moved to HSE06's gap, without excitons, local fields, phonons or spin–orbit coupling", "program": "dft", "known_error": "We have no test on magnets, and in our tests on 54 other crystals with direct gaps over 1.2 eV, it missed the refractive index measured below the gap by 3% on average."}, "notes": ["In a magnet one shift for all transitions is crude, and those within an ion's own shell, which colour many such crystals, are missing. Its magnetic order, with its orbitals, has less symmetry than the given structure, and so adds to any difference between polarisations. Domains, or warmth, would average that part out. If p, d or f levels of Tl form a band edge, spin–orbit coupling mixes them, which can brighten a weak or forbidden transition, though not one that parity forbids, and can shrink the spread between polarisations.", "The onsets share the error of HSE06's gap. In our tests on 44 magnetic insulators of 3d metals, HSE06 missed the measured gap, mostly an edge of absorption, by 0.7 eV on average, and was usually too wide.", "The remaining notes are on the crystal's structure and ground state.", "Nearly all the compounds of Fr from which the hull is built are copies of like elements' compounds, so a missing competing phase is likelier than usual.", "r²SCAN can choose the wrong magnetic order, or give one to a crystal that really has none."], "caution": "Some of these results are doubtful; see the notes after them.", "structure": {"cell": {"a": 9.133}, "sites": [["Fr", "8c", 0.25, 0.25, 0.25], ["Tl", "4a", 0, 0, 0], ["Cu", "4b", 0.5, 0.5, 0.5], ["F", "24e", 0.2898, 0, 0]], "relaxed_in": "r²SCAN", "starting_structure": "a guess, made by putting other elements into another crystal's structure, with its cell estimated from like compounds, by learned potentials and a fit to DFT's volumes"}, "values": {"refractive_index_at_long_wavelengths": 2.03, "electronic_permittivity": 4.11, "refractive_index_at_589_nm": 2.79, "abbe_number": null, "onset_of_direct_absorption_at_1_per_μm_eV": 2.04, "onset_above_band_gap_eV": 0.01, "onset_of_direct_absorption_at_10_per_μm_eV": 2.21, "direct_absorption_at_589_nm_per_μm": 6.3, "efficiency_of_an_ideal_solar_cell_0.5_μm_thick_by_direct_absorption_percent": 21.7}, "ground_state": {"method": "r²SCAN", "program": "dft", "energy_above_hull_meV_per_atom": 27, "magnetic_order": "antiferromagnetic"}, "notes_on_the_results": {"notes": ["Every transition is moved up by 1.01 eV, which makes the least direct gap 2.04 eV, as in HSE06. That is also its band gap, to within 0.02 eV.", "The transition across r²SCAN's least direct gap is weak: its Kane energy 2|p|²/m is 0.49 eV, as a mean over polarisations. No transition at that point up to 3.0 eV higher has a mean Kane energy of 1 eV.", "Some polarisation reaches 1 per μm at 2.04 eV, and at 2.29 eV all of them do, a spread of 0.24 eV.", "Up to 9 eV, the mean ε₂, smoothed by 0.1 eV, has 5 peaks, of which the lowest in energy and the most prominent are 8.2 at 2.6 eV, 1.7 at 5.6 eV, 2.4 at 7.9 eV and 2.4 at 8.8 eV.", "Light of 589 nm lies above the direct gap, so the index there is the real part of a complex one, which we haven't tested and which can change fast with the wavelength. The mean index rises by 0.2705 from 656 to 486 nm, for an Abbe number of 6.6, which doesn't count, since the crystal absorbs at or near those wavelengths.", "Sunlight (AM1.5G) offers 13.8 mA/cm² above the band gap of 2.03 eV, of which a film 500 nm thick on a mirror, with no reflection at its front, absorbs 13.6. With only the radiative loss of a perfect absorber with that gap, a film's efficiency would be 21.7%.", "The order of its spins splits polarisations that the given structure makes alike, so the spread of the onsets is unsure, and the birefringence may owe something to that order.", "The remaining notes are on the crystal's structure and ground state.", "Without a U, the gap in r²SCAN of a compound with moments on an open d shell can be several times too narrow."]}, "run_times": {"this_property": ["HSE06 single point with band energies (20 atoms, 16 k-points, bands at 2 k-points, spin-polarised): 30 s on 32 vCPUs (Intel Xeon).", "r²SCAN single point with independent-particle optics, 2 runs (20 atoms, 108 k-points, spin-polarised): 19 s (1 k-point for the optics, 28 empty bands) and 14 min (75 empty bands, k·p interpolation between the k-points) on 16 vCPUs (Intel Xeon).", "Together these used 4.0 vCPU-hours."]}}